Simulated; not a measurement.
{"formula": "RbLi2H3", "space_group": "I4/mmm", "property": "orbital make-up of the electronic states", "method": {"name": "r²SCAN, with Löwdin's projections of the states", "program": "our DFT code", "known_error": "In our tests on 61 crystals, our DFT code and VASP agreed within 0.05 eV on a centre and 1 point on a share nine times in ten, but another choice of orbitals often changes a share by 10 to 60% of itself, and typically moves a centre by 0.1 eV, or by 0.3 for an early metal's d and 0.7 for a metal's p."}, "notes": ["Our DFT code projects the states on free atoms' orbitals, made orthogonal by Löwdin's method, and our own script averages over energy, so counts and shares are approximate.", "A shell's centre is the mean energy of the middle 80% of its filled states, over all its element's atoms, and its marks are the means around their 10% and 90% points. Its count includes its share of the bonds, so a formally empty shell has one too.", "Energies are from the valence-band top, and states are counted down to −12 eV, or −17 for Rb 4p. A shell may have gaps between its marks, so its centre is a mean and needn't be a level. Weight in a distant band can pull a mark far out, and the centre too.", "The shares of the highest filled and the lowest empty state are means over any states that are degenerate with them. Those within 0.3 eV can differ, since a flatter band nearby can outweigh that state.", "These states are calculated without spin–orbit coupling, which would split Rb 4p.", "The remaining notes are on the crystal's structure and ground state.", "The gap in r²SCAN is typically 20 to 30% too narrow, by our tests."], "caution": "Some of these results are doubtful; see the notes after them.", "values": {"filled_shells": {"Rb 4p": {"electrons_per_atom": 6.0, "centre_eV": -11.22, "lower_mark_eV": -11.4, "upper_mark_eV": -10.9}, "H 1s": {"electrons_per_atom": 1.6, "centre_eV": -2.24, "lower_mark_eV": -3.5, "upper_mark_eV": -1.2}}, "shares_within_0.3_eV_of_the_valence_band_top_percent": {"H 1s": 96, "the rest": 4}, "shares_within_0.3_eV_of_the_conduction_band_bottom_percent": {"H 1s": 2, "the rest": 98}, "shares_of_the_highest_filled_state_percent": {"H 1s": 99, "the rest": 1}, "shares_of_the_lowest_empty_state_percent": {"the rest": 100}}, "structure": {"cell": {"a": 3.97, "c": 10.093}, "sites": [["Rb", "2a", 0, 0, 0], ["Li", "4e", 0, 0, 0.3097], ["H", "2b", 0, 0, 0.5], ["H", "4d", 0, 0.5, 0.25]], "relaxed_in": "r²SCAN", "starting_structure": "a calculated one from the Alexandria database"}, "ground_state": {"method": "r²SCAN", "program": "our DFT code", "energy_above_hull_meV_per_atom": 29, "magnetic_order": "none"}, "notes_on_the_results": {"notes": ["The highest energy at which Rb 4p holds most of the states is −10.86 eV, and the next band begins 6.15 eV above that.", "The rest of the states lies in shells that aren't named, such as most elements' outer s, or in no orbital, as between the atoms. At the conduction-band bottom it is so large that the named shells are a poor description. Most metals' empty p shells aren't projected on, so their neighbours' counts and shares take in part of that weight."]}, "run_times": {"this_property": ["Our DFT code, r²SCAN single point with density of states (6 atoms, 7×7×7 k-mesh, 15×15×15 k-mesh for the density of states): 14 s on 4 vCPUs (Intel Xeon)."]}}